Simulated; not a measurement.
{"formula": "CaCrOTe2", "space_group": "C2/m", "property": "surface energy and work function", "of": {"face": "(0 0 1)", "terminations": ["Te, with Ca at 0.68 Å beneath it as cut", "Te, with Cr at 0.61 Å beneath it as cut"]}, "method": {"name": "r²SCAN on a slab", "program": "dft", "known_error": "In our r²SCAN tests on four faces of Fe and Ni, work functions were 0.25 to 1.0 eV too low, and Fe's mean surface energy matched measurement; other magnets' are untested."}, "notes": ["The slab was started in the crystal's magnetic order, and no other was tried at the face.", "The surface stress is rough: in our test on one face of a metal, it went from 0.8 to 1.9 N/m with the mesh and the thickness.", "The moments are sizes, for each element's outermost atoms, however deep those lie. Each is within a sphere whose radius is about 0.4 of its atom's shortest bond, so a change in that bond at the face changes the value by that alone.", "The cut breaks 8.6 Ca–Te (3.40 Å) and 4.3 Cr–Te (2.78 Å) bonds per nm², for the two new faces together.", "The slab's two sides differ, so its energy and stress are their means, and any pair of numbers is in the order of the terminations.", "The slab is bare and stoichiometric. A learned potential (PET-OMat) chose its cut and starting positions, from which r²SCAN relaxed it, with its middle held. A reconstruction may have been missed, and no other thickness was tried.", "The values leave out spin–orbit coupling.", "The remaining notes are on the crystal's structure and ground state.", "r²SCAN can give a metal moments that are too large, or that the real one lacks, and can choose the wrong order."], "caution": "Some of these results are doubtful; see the notes after them.", "structure": {"cell": {"a": 12.191, "b": 3.821, "c": 9.328, "beta": 92.49}, "sites": [["Ca", "4i", 0.2154, 0, 0.3578], ["Cr", "2a", 0, 0, 0], ["Cr", "2d", 0, 0.5, 0.5], ["O", "4i", 0.3457, 0, 0.5421], ["Te", "4i", 0.0564, 0, 0.7147], ["Te", "4i", 0.3499, 0, 0.9348]], "relaxed_in": "r²SCAN", "starting_structure": "a calculated one, made by putting other elements into a structure from the Materials Project or the Crystallography Open Database and relaxing it with the learned potential PET-OMat", "slab": {"atoms": 40, "thickness_A": 18.6, "surface_cell": {"a": 3.82, "b": 12.19, "gamma": 90.0}}}, "values": {"mean_surface_energy_J_per_m2": 0.32, "work_function_eV": [4.85, 5.2], "mean_tensile_surface_stress_averaged_over_directions_N_per_m": 0.7, "outer_atoms_move_out_from_slab_middle_A": [{"Te": 0.05}, {"Te": 0.22}], "moment_within_spheres_of_topmost_atoms_μB": [{"Cr": 2.37}, {"Cr": 3.03}], "their_moment_within_spheres_in_the_crystal_μB": [{"Cr": 2.43}, {"Cr": 3.07}]}, "ground_state": {"method": "r²SCAN", "program": "dft", "energy_above_hull_meV_per_atom": 204, "magnetic_order": "antiferromagnetic"}, "notes_on_the_results": {"notes": ["The atoms of so soft a crystal can stay where the learned potential left them, with forces under the limit, so the outer atoms' moves are unsure.", "Another cut of this face gives 0.35 J/m², as the mean of its two sides."]}, "run_times": {"this_property": ["The learned potential PET-OMat, first guess at the structure, which DFT may not use (20 atoms): 11 s on 4 vCPUs (AMD EPYC).", "The learned potential PET-OMat, screening and relaxations of candidate slabs, 5 runs: from 89 s (at most 96 atoms, 1 face) to 3.5 min (at most 96 atoms, 14 faces) on 16 vCPUs, summing to 9.7 min.", "r²SCAN relaxation in a fixed cell, 5 runs (spin-polarised, cell with vacuum): from 1.7 min (20 atoms, 40 k-points, 8 steps) to 21 min (80 atoms, 15 k-points, 13 steps) on 16 vCPUs, summing to 49 min.", "r²SCAN single point, 10 runs (spin-polarised): from 74 s (20 atoms, 540 k-points) to 12 min (80 atoms, 40 k-points, cell with vacuum) on 16 vCPUs (AMD EPYC), summing to 39 min.", "Together these used 26 vCPU-hours.", "These runs were for 5 cuts of its faces together."]}}